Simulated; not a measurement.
{"series": "Sc(cyclo[CCHCHCHCH])*, on the clean faces of conductors", "what_changes": "the face", "about": "These values are gathered from the members' own records, and the series may have further members that aren't given here. A pair of members is compared in the methods that have both. The methods disagree on it if two put it in opposite orders, each by more than any stated margin, and it's otherwise too close to tell if one is within that margin. Signs are counted likewise. A percentage is null where the mean size is within the margin. Agreement between methods doesn't show that they're right.", "quantities": [{"quantity": "the energy of Sc(solid) + 5 CH4(g) → Sc(cyclo[CCHCHCHCH])* + 8 H2(g), in eV", "methods_and_checks": ["Plane-wave PAW DFT. rev-vdW-DF2 made the structures and vibrations, from starts that learned potentials proposed, and r²SCAN+rVV10, optB88-vdW and RPBE are single points on those structures. optB88-vdW is close kin to rev-vdW-DF2, so their agreement shows little, and RPBE has no dispersion, so it binds large fragments too weakly. A star marks what is adsorbed. Each fragment is alone in its cell on a clean face, where a film that grows is crowded and rough. Energies are electronic, with no zero-point energy unless they say so. Against 9 binding energies of H, O and small molecules on Ru, Rh and Ir, derived from measurements, the mean absolute error was 0.33 eV (29% of the mean size) in rev-vdW-DF2, 0.49 (43%) in r²SCAN+rVV10, 0.33 (29%) in optB88-vdW and 0.29 (25%) in RPBE. In rev-vdW-DF2, all of them were too strong. RPBE's error is mostly that of NH₃ and two alkanes, which it binds too weakly or not at all. In rev-vdW-DF2, 7 differences between them of over 0.2 eV (0.61 on average) were 25% off, and 100% had the right sign. So rev-vdW-DF2 missed our pass mark (0.2 eV and 25%, with differences under 50% off and 85% right in sign). Trends between faces are barely tested. No measured case had a halogen, a precursor or a large ligand, or was on Mo or a compound. In all 26 whole reactions that were checked against tabulated enthalpies (of metal halides, carbonyls and RuO₄), all four methods put the way from the gaseous precursor to the film too far uphill, by a mean 1.6 to 1.9 eV a molecule (47% to 57% of the mean size). Their spread doesn't show this error, and how it's shared among the steps is unknown."], "members": [{"member": "Al₃Sc(111)", "rev-vdW-DF2": 4.12, "r²SCAN+rVV10": 4.71, "optB88-vdW": 4.1, "RPBE": 5.5}, {"member": "ScSi(010)", "rev-vdW-DF2": 4.76, "r²SCAN+rVV10": 5.3, "optB88-vdW": 4.66, "RPBE": 6.16}], "agreement": {"margin": 0.05, "all methods but RPBE": {"on_each_member's_sign": {"agree": 2, "disagree": 0}, "on_each_pair's_order": {"agree": 1, "disagree": 0}}, "all methods": {"on_each_member's_sign": {"agree": 2, "disagree": 0}, "on_each_pair's_order": {"agree": 1, "disagree": 0}}, "r²SCAN+rVV10 against rev-vdW-DF2": {"on_each_member's_sign": {"agree": 2, "disagree": 0}, "on_each_pair's_order": {"agree": 1, "disagree": 0}, "mean_difference": 0.565, "mean_absolute_difference_as_percent_of_the_mean_size": 12.7, "mean_absolute_difference_in_changes_between_members_as_percent_of_their_mean_size": 7.8}, "optB88-vdW against rev-vdW-DF2": {"on_each_member's_sign": {"agree": 2, "disagree": 0}, "on_each_pair's_order": {"agree": 1, "disagree": 0}, "mean_difference": -0.06, "mean_absolute_difference_as_percent_of_the_mean_size": 1.4, "mean_absolute_difference_in_changes_between_members_as_percent_of_their_mean_size": 12.5}, "RPBE against rev-vdW-DF2": {"on_each_member's_sign": {"agree": 2, "disagree": 0}, "on_each_pair's_order": {"agree": 1, "disagree": 0}, "mean_difference": 1.39, "mean_absolute_difference_as_percent_of_the_mean_size": 31.3, "mean_absolute_difference_in_changes_between_members_as_percent_of_their_mean_size": 3.1}}}]}